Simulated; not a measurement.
{"formula": "C18H36B20Cu2", "space_group": "P-1", "property": "Bader charges", "method": {"name": "r²SCAN+rVV10, with Bader's analysis of the density", "program": "our DFT code", "known_error": "In our tests on over 100 crystals, our DFT code's and VASP's mean charges of an element differed by 0.01 e in the median, and by about 0.3 e at most, in perchlorates, where our DFT code's match a calculation with all the electrons."}, "notes": ["Sites are numbered by element in the order of the structure's list, and are given only where an element's atoms differ by 0.05 e or more.", "A Bader charge is not an oxidation state: in a salt it's usually smaller, and in an alloy it also counts how the atoms share the space.", "Our own script averages the atoms' charges, and gives any maximum of the density on a bond between two like atoms of a non-metal or metalloid to those atoms.", "The remaining notes are on the crystal's structure and ground state.", "In a crystal of molecules, the gap in r²SCAN+rVV10 was typically 35 to 45% narrower than by G₀W₀ in our tests."], "values": {"mean_charges_e": {"Cu": 0.58, "B": 0.82, "C": -0.36, "H": -0.31}, "charges_of_unlike_sites_e": {"B1": 0.64, "B2": 0.84, "B3": 1.12, "B4": 0.9, "B5": 0.64, "B6": 1.12, "B7": 0.65, "B8": 0.58, "B9": 0.91, "B10": 0.83, "C1": -0.11, "C2": -0.03, "C3": -0.15, "C4": -0.01, "C5": -0.03, "C6": -0.1, "C7": -0.01, "C8": -1.48, "C9": -1.3, "H1": 0.1, "H2": 0.06, "H3": -0.61, "H4": -0.6, "H5": -0.6, "H6": 0.07, "H7": -0.61, "H8": 0.04, "H9": 0.04, "H10": -0.61, "H11": -0.61, "H12": 0.07, "H13": 0.08, "H14": -0.61, "H15": 0.03, "H16": -0.62, "H17": -0.6, "H18": -0.61}, "mean_basin_volumes_Å3": {"Cu": 15.6, "B": 5.9, "C": 10.6, "H": 9.2}}, "structure": {"cell": {"a": 6.773, "b": 9.246, "c": 11.294, "alpha": 92.35, "beta": 94.69, "gamma": 105.55}, "sites": [["Cu", "2i", 0.2369, 0.3026, 0.2865], ["B", "2i", 0.2454, 0.2652, 0.6994], ["B", "2i", 0.2629, 0.3009, 0.5476], ["B", "2i", 0.2966, 0.6167, 0.4124], ["B", "2i", 0.3147, 0.6531, 0.262], ["B", "2i", 0.3358, 0.1448, 0.6028], ["B", "2i", 0.3417, 0.4517, 0.6591], ["B", "2i", 0.3902, 0.8043, 0.3727], ["B", "2i", 0.4594, 0.1989, 0.7485], ["B", "2i", 0.4631, 0.3887, 0.7822], ["B", "2i", 0.4872, 0.2582, 0.5033], ["C", "2i", 0.0793, 0.8281, 0.7853], ["C", "2i", 0.0506, 0.2262, 0.0244], ["C", "2i", 0.0674, 0.0913, 0.2413], ["C", "2i", 0.0894, 0.7609, 0.8942], ["C", "2i", 0.2038, 0.1555, 0.0523], ["C", "2i", 0.2161, 0.0901, 0.1611], ["C", "2i", 0.2452, 0.6762, 0.9219], ["C", "2i", 0.3942, 0.5069, 0.3186], ["C", "2i", 0.4885, 0.4391, 0.5448], ["H", "2i", 0.0611, 0.0276, 0.32], ["H", "2i", 0.041, 0.2737, 0.9386], ["H", "2i", 0.083, 0.2291, 0.738], ["H", "2i", 0.123, 0.2992, 0.4759], ["H", "2i", 0.142, 0.5619, 0.4541], ["H", "2i", 0.1938, 0.8263, 0.7237], ["H", "2i", 0.1603, 0.6224, 0.1974], ["H", "2i", 0.1716, 0.5551, 0.9182], ["H", "2i", 0.321, 0.7078, 1.0118], ["H", "2i", 0.2369, 0.0202, 0.5711], ["H", "2i", 0.2607, 0.5499, 0.6628], ["H", "2i", 0.3129, 0.1496, -0.0114], ["H", "2i", 0.331, 0.0305, 0.1815], ["H", "2i", 0.2909, 0.8908, 0.3855], ["H", "2i", 0.3619, 0.6952, 0.859], ["H", "2i", 0.4503, 0.1124, 0.8244], ["H", "2i", 0.4643, 0.4467, 0.8781], ["H", "2i", 0.4999, 0.2274, 0.4013]], "relaxed_in": "r²SCAN+rVV10", "starting_structure": "a measured one from the Crystallography Open Database"}, "ground_state": {"method": "r²SCAN+rVV10", "program": "our DFT code", "energy_above_hull_meV_per_atom": 143, "magnetic_order": "none"}, "notes_on_the_results": {"notes": ["The remaining notes are on the crystal's structure and ground state.", "Its volume ends 7% smaller than in the measured structure from which it began. The calculation leaves out thermal and zero-point expansion."]}, "run_times": {"this_property": ["Our DFT code, r²SCAN+rVV10 single point with Bader charges (76 atoms, 72 k-points): 50 s on 16 vCPUs (AMD EPYC)."]}}